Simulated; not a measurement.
{"formula": "Mg3TeSe2", "space_group": "Cc", "property": "point defect", "of": {"defect": "Br on Se's site", "site": ["Se", "4a", 0.3928, 0.2544, 0.6339]}, "method": {"name": "r²SCAN+rVV10 supercell at one k-point, searched from several starting structures in PBEsol, corrected for its size, and set against HSE06's band edges", "program": "VASP 6.6.1, with our DFT code for the band edges and the permittivity, and pydefect 0.10.1 for the correction", "known_error": "Twenty donors' levels were 0.15 eV from measured ones on average, but the seven deeper than 0.1 eV were 0.4 off and the worst 1.4; formation energies were 0.5 eV off for Schottky and Frenkel pairs, nearly all in halides, and a like calculation of neutral oxygen vacancies was 0.8 eV off."}, "notes": ["Charges from +1 to −1 were calculated, in a supercell of 48 atoms whose images lie 11.4 Å apart. There, at one mean-value k-point, away from Γ, VASP relaxed eleven defect structures with PBEsol, and then, with r²SCAN+rVV10, the best at each charge that the defect held. A relaxation stops, often at its first step in the second functional, once it is predicted to gain under 4 meV more in the first or 8 meV in the second, and that gain is counted. One that runs out of steps may have up to 50 meV left. The size correction (after Kumagai and Oba) uses a static permittivity of 6.9 to 7.0 by axis. Of two sites it is on the one that is lowest at a charge of +1, by 0.00 eV in PBEsol. Its other charges were started only there, and on another site its levels may differ.", "The remaining notes are on the crystal's structure and ground state.", "The gap in r²SCAN+rVV10 is typically 20 to 30% too narrow, by our tests.", "With spin–orbit coupling a gap in r²SCAN+rVV10 is usually too narrow, so it needn't be nearer the real one than the gap without."], "caution": "Some of these results are doubtful; see the notes after them.", "structure": {"cell": {"a": 7.461, "b": 12.939, "c": 7.452, "beta": 109.3}, "sites": [["Mg", "4a", 0, 0.0824, 0], ["Mg", "4a", 0.0262, 0.239, 0.5018], ["Mg", "4a", 0.031, 0.4057, 0.0222], ["Te", "4a", 0.3934, 0.086, 0.1308], ["Se", "4a", 0.3928, 0.2544, 0.6339], ["Se", "4a", 0.3947, 0.4175, 0.1332]], "relaxed_in": "r²SCAN+rVV10", "starting_structure": "a calculated one from the Alexandria database"}, "values": {"host_band_gap_eV": 3.24, "stable_charges": [1, 0], "transition_levels": [{"charges": "+1/0", "above_valence_band_eV": 3.18, "below_conduction_band_eV": 0.06, "kind": "shallow donor"}], "formation_energy_with_fermi_level_at_valence_band_top_eV": {"+1": -1.7, "0": 1.48, "-1": 5.0}, "formation_energy_with_fermi_level_in_mid_gap_eV": -0.08, "growth_for_these_energies": {"favours_the_defect": "most", "chemical_potentials_from_elements_at_0_K_eV": {"Br": -2.56, "Se": -2.95}, "in_equilibrium_with": ["the phases into which the crystal would decompose, in its place", "elemental Mg", "solid MgSe from the Materials Project", "solid MgBr₂ from the Materials Project"]}}, "ground_state": {"method": "r²SCAN+rVV10", "program": "our DFT code", "energy_above_hull_meV_per_atom": 27, "magnetic_order": "none"}, "notes_on_the_results": {"notes": ["Aligned by the mean electrostatic potential, HSE06's valence-band top lies 0.30 eV below r²SCAN+rVV10's, and its conduction-band bottom 0.01 eV above r²SCAN+rVV10's, whose gap is 2.93 eV with the supercell's settings. These values leave out spin–orbit coupling, which narrows the ground state's gap by 0.13 eV. Unless it is said below, a deep level stays put while those edges move, so its depth changes by that edge's shift.", "The level (+1/0) is shallow: no deeper state of its electron was found by a search that began in PBEsol, and a hydrogen-like model with a calculated band mass of 0.21 free-electron masses binds it by roughly 0.06 eV. No negative state was found to be stable in the gap (though the crossing (+1/−1) lies only 0.11 eV inside the conduction band).", "At a charge of +1, it has 4 Mg at 2.75 to 2.82 Å, where Se had 4 Mg at 2.58 Å.", "At a charge of −1 it or the atoms near it can rearrange, but the best such structure that was found misses being stable by 0.27 eV where it comes nearest: it has 3 Mg at 2.69 Å, where Se had 4 Mg at 2.58 Å (of which 1 Mg is now 3.79 Å away), and one Mg atom has moved 1.2 Å away from the defect's site.", "These energies put the crystal 27 meV per atom above its competing phases of other formulas, which is within the functional's error, so it is taken as level with them, which narrows the chemical potentials' range or fixes them.", "Br₂ is taken as no richer than at 1000 K and 1 bar, and all else is at 0 K. With the Fermi level less than 1.70 eV above the valence-band top its energy is below zero, so it would form until it had pushed the Fermi level back.", "Only the nearest neighbours are listed, so longer bonds may be left out. HSE06 often makes so wide a gap too narrow, by a few tenths of an eV or, in the widest, by over 2 eV, so levels may lie further from one edge or both than is given, and one just inside the true gap may be missed. The edges' error also passes into the formation energies of charged states, and of those with a shallow or localised carrier."]}, "run_times": {"this_property": ["Our DFT code, r²SCAN single point, 2 runs (12 atoms): 14 s (3×3×3 k-mesh) and 37 s (5×5×5 k-mesh) on 4 vCPUs (AMD EPYC).", "Our DFT code, r²SCAN single point with band energies (12 atoms, 3×3×3 k-mesh, bands at 77 k-points): 17 s on 16 vCPUs (AMD EPYC).", "Our DFT code, r²SCAN single point with band energies, 2 runs (12 atoms): 19 s (3×3×3 k-mesh, bands at 10 k-points) and 27 s (4×4×4 k-mesh, bands at 4 k-points) on 4 vCPUs (AMD EPYC).", "Our DFT code, HSE06 single point with band energies (12 atoms, 3×3×3 k-mesh, bands at 2 k-points): 2.1 min on 16 vCPUs (AMD EPYC).", "Our DFT code, r²SCAN DFPT Γ-point phonons, permittivity and Born charges with their ground state (12 atoms, 3×3×3 k-mesh, further k-points of its own for the field's response): 74 s on 16 vCPUs (AMD EPYC).", "pydefect, finite-size charge corrections, 10 runs: 2 to 3 s each on 4 vCPUs (AMD EPYC), summing to 26 s.", "Its runs, timed or not, include those on the perfect crystal, and any on an element, but not those behind its hull of competing phases."]}}